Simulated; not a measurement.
{"formula": "Na2LiCeCl6", "space_group": "P2_1/c", "property": "magnetic ordering temperature, exchange couplings and magnons", "method": {"name": "r²SCAN+U (U = 1 eV on Ce) fit to collinear orders' energies, with a classical Monte Carlo", "program": "The DFT code and UppASD 6.0.2", "known_error": "Our tests had too few crystals with such spins to give its error."}, "notes": ["These values belong to the calculated collinear order, which may well not be the real one, and another order would have others.", "The couplings are from the energies of collinear orders, with the relaxed crystal held. 13 runs were made, in cells of up to 40 atoms. The k-meshes have 12 to 24 points.", "The remaining notes are on the crystal's structure and ground state.", "In our tests on UO₂, CeO₂ and CeF₃, the gap in r²SCAN+U was about 1 to 3 eV too narrow (against the measured gaps in Chen and Kaltsoyannis, J. Phys. Chem. C 126, 11426, 2022; Lukens et al., Chemical Science, 2023; and Itoh et al., Journal of Luminescence, 2009).", "r²SCAN+U can choose the wrong magnetic order, or give one to a crystal that really has none."], "caution": "Some of these results are doubtful; see the notes after them.", "structure": {"cell": {"a": 6.739, "b": 7.146, "c": 11.973, "beta": 121.19}, "sites": [["Na", "4e", 0.1987, 0.0842, 0.7375], ["Li", "2a", 0, 0, 0], ["Ce", "2d", 0.5, 0, 0.5], ["Cl", "4e", 0.1014, 0.1979, 0.4301], ["Cl", "4e", 0.2278, 0.6812, 0.4221], ["Cl", "4e", 0.3952, 0.0605, 0.2467]], "relaxed_in": "r²SCAN+U (U = 1 eV on Ce)", "starting_structure": "a calculated one from the Alexandria database"}, "values": {"curie_temperature_K": null}, "ground_state": {"method": "r²SCAN+U", "program": "dft", "energy_above_hull_meV_per_atom": 48, "magnetic_order": "ferromagnetic", "kind_of_order_is_decided_in_this_method": false}, "notes_on_the_results": {"notes": ["Because of the f moments of Ce, none of the figures below is given as a value.", "They are fitted to E = −Σ J e·e over pairs of unit vectors, so a positive J favours parallel spins. There are 4 couplings, out to 7.2 Å, which take in those of longer bonds. The fit misses the energies by 0.00 meV per spin, where those energies span 0.02 meV per spin. The spins are Ce 1.0 μB, by the orders' net moments. Spin–orbit coupling is left out, and the functional describes the f moments of Ce badly, so what follows may be far from the truth.", "No coupling reaches 0.01 meV, so its spins are as good as free, and there are no values.", "The remaining notes are on the crystal's structure and ground state.", "The magnetic order is undecided, since the lowest states are too close to rank with confidence."]}, "run_times": {"this_property": ["r²SCAN+U single point, 12 runs (spin-polarised): from 22 s to 89 s (both of those: 40 atoms, 12 k-points) on 16 vCPUs, summing to 9.0 min.", "r²SCAN+U single point (20 atoms, 24 k-points, spin-polarised): 33 s on 4 vCPUs (AMD EPYC).", "Together these used 2.4 vCPU-hours."]}}